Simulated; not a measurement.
{"formula": "RbFeCrTe3", "space_group": "P2_1/m", "property": "electric field gradients and quadrupole couplings", "method": {"name": "r²SCAN+rVV10", "program": "dft", "known_error": "In our tests on 74 crystals, none a known magnet or with a U, 83 quadrupole couplings lay typically 10% from the measured ones, but small ones can be far off, and in four salts with nearly degenerate d orbitals Fe's Mössbauer splittings were mostly 1.6 to 3 times too large."}, "notes": ["The gradients are for atoms at rest. Vzz is the tensor's principal value of largest size. A coupling is the size of eQVzz/h, for the isotope's tabulated quadrupole moment Q (Stone, IAEA, INDC(NDS)-0833, 2021). A site's number counts its element's sites in the structure's order.", "Spin–orbit coupling is left out, which can move the gradients at and beside Te. In our tests it moved some heavy elements' by next to nothing, and Bi's in Bi₂Se₃ by over half.", "The gradients are those of the magnetic state, whose order, uneven filling of the orbitals or slight distortion can give a site a gradient or an asymmetry that the structure's symmetry forbids. Where it makes a site's atoms differ, the largest is given. An NQR line leaves out the hyperfine field of that order, which would split it.", "The remaining notes are on the crystal's structure and ground state.", "r²SCAN+rVV10 can give a metal moments that are too large, or that the real one lacks, and can choose the wrong order.", "r²SCAN puts the magnetic metals Cr, Fe and Co too low in energy beside many of their compounds, so this crystal's energy above the hull may be too high."], "caution": "Some of these results are doubtful; see the notes after them.", "structure": {"cell": {"a": 9.416, "b": 4.05, "c": 10.265, "beta": 113.72}, "sites": [["Rb", "2e", 0.2226, 0.25, 0.2461], ["Fe", "2e", 0.07, 0.25, 0.5836], ["Cr", "2e", 0.6743, 0.25, 0.153], ["Te", "2e", 0.127, 0.25, 0.8544], ["Te", "2e", 0.5287, 0.25, 0.8633], ["Te", "2e", 0.7613, 0.25, 0.4486]], "relaxed_in": "r²SCAN+rVV10", "starting_structure": "a calculated one from the Open Quantum Materials Database"}, "values": {"sites": {"Rb": {"Vzz_1e21_V_per_m2": -2.77, "asymmetry": 0.52, "Vzz_axis": "at 35° to its shortest bond (to Te)", "isotope": "87Rb", "quadrupole_coupling_size_MHz": 8.95, "highest_NQR_line_MHz": 4.67}, "Fe": {"Vzz_1e21_V_per_m2": -3.97, "asymmetry": 0.58}, "Cr": {"Vzz_1e21_V_per_m2": 0.78, "asymmetry": 0.52, "isotope": "53Cr", "quadrupole_coupling_size_MHz": 2.83, "highest_NQR_line_MHz": 1.48}, "Te1": {"Vzz_1e21_V_per_m2": 3.68, "asymmetry": 0.51}, "Te2": {"Vzz_1e21_V_per_m2": -10.5, "asymmetry": 0.39}, "Te3": {"Vzz_1e21_V_per_m2": 7.66, "asymmetry": 0.27}}}, "ground_state": {"method": "r²SCAN+rVV10", "program": "dft", "energy_above_hull_meV_per_atom": 11, "magnetic_order": "ferrimagnetic", "kind_of_order_is_decided_in_this_method": false}, "notes_on_the_results": {"notes": ["At Fe, Cr, Te1, Te2 and Te3, a coarser mesh of k-points may change the gradient by up to a quarter, or by 0.04 × 10²¹ V/m² where it is small.", "The remaining notes are on the crystal's structure and ground state.", "The magnetic order is undecided, since the lowest states are too close to rank with confidence."]}, "run_times": {"this_property": ["r²SCAN+rVV10 single point with electric field gradients, 2 runs (12 atoms, spin-polarised): 71 s (240 k-points) and 3.0 min (528 k-points) on 16 vCPUs (Intel Xeon)."]}}